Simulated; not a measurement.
{"formula": "MoS2", "space_group": "P6_3/mmc", "property": "point defect", "of": {"defect": "F on S's site"}, "method": {"name": "HSE06 supercell at one k-point, with the atoms relaxed from where r²SCAN+rVV10 left them after a search in PBEsol, and corrected for its size, with r²SCAN+rVV10's changes of energy in a larger supercell of 114 atoms", "program": "VASP 6.6.1, with our DFT code for the band gap and the permittivities, and pydefect 0.10.1 for the correction", "known_error": "Twenty donors' levels were 0.13 eV from measured ones on average, but the eight deeper than 0.1 eV were 0.3 off and the worst 1.2; those tests had no larger supercell and no relaxation in the hybrid."}, "notes": ["Charges from +1 to −1 were calculated, in a supercell of 54 atoms whose images lie 9.5 Å apart. There, at one mean-value k-point, away from Γ, VASP relaxed nine defect structures with PBEsol, and then, with r²SCAN+rVV10, the best at each charge that the defect held. A relaxation stops, often at its first step in the second functional, once it is predicted to gain under 4 meV more in the first or 8 meV in the second, and that gain is counted. One that runs out of steps may have up to 50 meV left. The size correction (after Kumagai and Oba) uses a static permittivity of 5.6 to 14.8 by axis.", "Only the nearest neighbours are listed, so longer bonds may be left out."], "caution": "Some of these results are doubtful; see the notes after them.", "values": {"host_band_gap_eV": 1.35, "stable_charges": [1, 0], "transition_levels": [{"charges": "+1/0", "above_valence_band_eV": 0.53, "below_conduction_band_eV": 0.82}], "capture_of_a_carrier": {"charge_before": 1, "captures": "electron", "zero_phonon_line_eV": 0.82, "relaxation_energy_eV": 0.36, "mean_phonon_energy_meV": 23, "huang_rhys_factor": 15.3, "classical_barrier_to_nonradiative_capture_eV": 0.15, "emission_peak_if_radiative_eV": 0.46, "emission_width_at_300_K_eV": 0.33}}, "structure": {"cell": {"a": 3.176, "c": 12.514}, "sites": [["Mo", "2b", 0, 0, 0.25], ["S", "4f", "1/3", "2/3", 0.1258]], "relaxed_in": "r²SCAN+rVV10", "starting_structure": "a calculated one from the Materials Project"}, "ground_state": {"method": "r²SCAN+rVV10", "program": "our DFT code", "energy_above_hull_meV_per_atom": 5, "magnetic_order": "none"}, "notes_on_the_results": {"notes": ["The perfect crystal gains by a distortion that a defect or a carrier set off in another calculation, so it is probably unstable at 0 K, and these numbers are for the undistorted form.", "VASP then relaxed the perfect cell and three of the defect's structures in HSE06, on the same lattice but without dispersion forces. The perfect cell's atoms moved by up to 0.02 Å, which gained 0.18 eV, and the defect's structures were given the same moves beforehand. The valence-band top is the perfect cell's highest level, moved by r²SCAN's step from its k-point to the true top. The gap of 1.35 eV is HSE06's by our DFT code on r²SCAN's structure, less the 0.09 eV by which relaxing narrowed it at the cell's k-point.", "With r²SCAN+rVV10, VASP also relaxed the states that are stable or nearly so in a larger supercell, of 114 atoms whose images lie 13.8 Å apart, and corrected them likewise. That changed their energies by −0.10 eV at +1, +0.03 eV at 0 and −0.02 eV at −1. HSE06 wasn't run in that cell, and its energies at those charges are given the same changes. A still larger cell might move a level by up to as much again, either way.", "As the Fermi level rises through the gap, the defect's charge goes from +1 to 0. (+1/0) lies 0.53 eV above the valence-band top and 0.82 eV below the conduction-band bottom. No negative state was found to be stable in the gap (though the crossing (0/−1) lies only 0.04 eV inside the conduction band).", "Counting from the valence-band top, the study from r²SCAN+rVV10's energies, in HSE06's gap of 1.44 eV on r²SCAN's structure, has (+1/0) at 0.71 eV; (0/−1) at 1.34 eV.", "At a charge of +1, it has 3 Mo at 2.20 Å, where S had 3 Mo at 2.39 Å, and lies 0.3 Å off the site. At a charge of 0, with one unpaired electron and 76% of the atoms' spin on one Mo, it has 2 Mo at 2.14 Å, where S had 3 Mo at 2.39 Å, and lies 0.4 Å off the site.", "The defect's own relaxation in HSE06 gained 0.00 eV at +1, 0.01 eV at 0 and 0.01 eV at −1.", "At a charge of +1 the defect can capture an electron from the conduction-band bottom, which frees 0.82 eV. The atoms then move, by 2.6 amu^½ Å in mass-weighted distance, and give 0.36 eV to phonons, so the emission peaks at 0.46 eV. By the forces that set off that motion, the phonons' mean energy is 23 meV, and so the Huang–Rhys factor is 15. That makes the band 0.22 eV wide at half its height in the cold, and 0.33 eV at 300 K. The two states' parabolas cross 0.15 eV up, which is the classical barrier to capture without light. Any error in HSE06's gap passes into these energies. Stiff modes rule the phonons' mean energy, so the Huang–Rhys factor is a lower bound. In our one test, HSE06 put the emission of C in GaN 0.6 eV too low.", "The remaining notes are on the crystal's structure and ground state.", "The crystal lies 5 meV per atom above another structure of this formula, a measured one (COD 1531960) in space group P6_3/mmc too but with its atoms arranged differently.", "At its size, the gap in r²SCAN+rVV10 is typically 20 to 40% too narrow, by our tests, and can be under half the real one."]}, "run_times": {"this_property": ["Our DFT code, r²SCAN single point, 2 runs (6 atoms): 3 s (98 k-points) and 3 s (432 k-points) on 4 vCPUs.", "Our DFT code, r²SCAN single point with band energies, 4 runs (6 atoms): from 3 s (98 k-points, bands at 6 k-points) to 6 s (243 k-points, bands at 4 k-points) on 4 vCPUs, summing to 18 s.", "Our DFT code, HSE06 single point with band energies (6 atoms, 243 k-points, bands at 3 k-points): 27 s on 16 vCPUs (AMD EPYC).", "Our DFT code, r²SCAN DFPT Γ-point phonons, permittivity and Born charges with their ground state (6 atoms, 243 k-points, 243-point k-mesh for the density and further k-points of its own for the field's response): 13 s on 16 vCPUs (AMD EPYC).", "pydefect, finite-size charge corrections, 13 runs: 2 to 3 s each on 4 vCPUs, summing to 37 s.", "Its runs, timed or not, include those on the perfect crystal, and the semilocal search for the defect's structures."]}}